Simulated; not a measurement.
{"formula": "TlZnSbCl6", "space_group": "P312", "property": "Bader charges", "method": {"name": "r²SCAN+rVV10, with Bader's analysis of the density", "program": "our DFT code", "known_error": "In our tests on over 100 crystals, our DFT code's and VASP's mean charges of an element differed by 0.01 e in the median, and by about 0.3 e at most, in perchlorates, where our DFT code's match a calculation with all the electrons."}, "notes": ["A Bader charge is not an oxidation state: in a salt it's usually smaller, and in an alloy it also counts how the atoms share the space.", "Our own script averages the atoms' charges, and gives any maximum of the density on a bond between two like atoms of a non-metal or metalloid to those atoms.", "The values leave out spin–orbit coupling.", "The remaining notes are on the crystal's structure and ground state.", "Without spin–orbit coupling, the gap in r²SCAN+rVV10 of a halide of Tl or Pb is typically about 10% too narrow.", "With spin–orbit coupling a gap in r²SCAN+rVV10 is usually too narrow, so it needn't be nearer the real one than the gap without."], "structure": {"cell": {"a": 6.657, "c": 6.818}, "sites": [["Tl", "1a", 0, 0, 0], ["Zn", "1d", "1/3", "2/3", 0.5], ["Sb", "1f", "2/3", "1/3", 0.5], ["Cl", "6l", 0.0225, 0.3821, 0.2858]], "relaxed_in": "r²SCAN+rVV10", "starting_structure": "a calculated one from the Alexandria database"}, "values": {"mean_charges_e": {"Tl": 0.79, "Zn": 1.24, "Sb": 1.7, "Cl": -0.62}, "mean_basin_volumes_Å3": {"Tl": 32.8, "Zn": 10.4, "Sb": 18.8, "Cl": 31.9}}, "ground_state": {"method": "r²SCAN+rVV10", "program": "our DFT code", "energy_above_hull_meV_per_atom": 61, "magnetic_order": "none"}, "notes_on_the_results": {"notes": ["The basins leave out 3% of the cell, where the density is under 0.001 electrons per bohr³."]}, "run_times": {"this_property": ["Our DFT code, r²SCAN+rVV10 single point with Bader charges (9 atoms, 192 k-points): 41 s on 4 vCPUs (Intel Xeon)."]}}